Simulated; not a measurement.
{"reaction": "NiCp2 + HF → NiCpF + CpH", "what": "Exchange of Cp in bis(cyclopentadienyl)nickel with HF, in the gas", "ligands": {"Cp": "cyclopentadienyl"}, "about": "Each species is calculated as one uncharged molecule in vacuum, in its lowest form found, whatever its form in a real solid, liquid or vapour. Molecules are chosen to fill series, and some have never been made.", "series": ["Exchange of Cp in MCp2 with HF, in the gas", "Exchange of X in NiX2 with HF, in the gas", "Exchange of Cp in NiCp2 with a co-reactant, in the gas"], "method": {"program": "The DFT code, in Gaussian basis sets, with all electrons and scalar relativity (X2C).", "structures": "Shapes, conformers and spins were searched with the learned potential OrbMol-v2. The lowest few of each spin were then relaxed in PBE0-D3(BJ), which also gave the harmonic vibrations. That used x2c-TZVPPall on C and H, and the energies' basis on other atoms.", "energies": "Single points on those structures, each with a search for lower electronic states, in x2c-TZVPPall (quadruple zeta from K on) with added diffuse functions, and with no counterpoise correction. Open shells are unrestricted, and so is a singlet where that lowers it. Each species has the spin that is lowest in ωB97M-V, which is the main method. ωB97M(2) is a double hybrid. Its second-order term can fail badly for a partly filled d shell, above all in the first row.", "CCSD(T)": "On restricted Hartree–Fock orbitals, in x2c-TZVPPall, plus MP2's change on going to x2c-QZVPPall with added diffuse functions. Hf to Hg instead have cc-pwCVTZ-PP and cc-pwCVQZ-PP, with core potentials. The valence is correlated, with any shells just under it, and the rest is frozen. It isn't extrapolated to a complete basis. Where CCSD(T)'s reference wasn't Hartree–Fock's lowest determinant, both runs of MP2 kept that reference, by maximum overlap. ", "thermal_terms": "An ideal gas at 1 bar, of rigid rotors with PBE0-D3(BJ)'s unscaled harmonic vibrations. The entropy of modes under about 100 cm⁻¹ is damped by Grimme's formula. Only one conformer counts, so entropies and free energies of floppy molecules are rough. All the methods share these terms, and the spin–orbit shift.", "charges_and_bond_orders": "Intrinsic charges and spin populations come from the DFT code's own form of intrinsic atomic orbitals, and bond orders are Wiberg–Mayer indices in similar orbitals.", "spin_orbit_coupling": "Only degenerate radicals' first-order lowering is counted, from their PBE0 orbitals, or for a free atom from the DFT code's built-in PBE atom."}, "check_against_measurements": "This reaction counts as unchecked, as the check had too few cases like it. On 30 measured exchange enthalpies (nearly all the mean, per ligand, of replacing all of a centre's halides, methyls or hydrides with HF or water), ωB97M-V is off by a mean of 5 kJ/mol (11%), and passes the marks that were set beforehand.", "check_of_the_search": "Of 139 random reactions that were searched again, with 2.5 times the effort and other random starts, 0 of 263 species and 2 of 32 saddles came out over 4 kJ/mol lower. The largest fall in a barrier was 41 kJ/mol (13%). The reaction enthalpies moved by a mean of 0.1 kJ/mol (0.04%). That leaves out 1 whose repeat hadn't ended.", "doubts": ["Some of these results are doubtful; see the notes after them."], "products_less_reactants": {"enthalpy_at_298_K_kJ_per_mol": {"ωB97M-V": 57.3, "PBE0-D3(BJ)": 61.0, "r²SCAN-D4": 66.4, "ωB97M(2)": 93.1, "CCSD(T)": 82.7}, "agreement": "The 5 values agree on its sign. They span 36 kJ/mol, or 63% of ωB97M-V's.", "its_parts_kJ_per_mol": {"ωB97M-V electronic energy": 56.3, "spin–orbit shift": 0.0, "PBE0-D3(BJ) zero-point energy": 4.5, "heating to 298 K": -3.5}, "PBE0-D3(BJ)_entropy_at_298_K_J_per_mol_K": 42, "ωB97M-V_Gibbs_energy_at_1_bar_kJ_per_mol": {"298 K": 45, "500 K": 37, "700 K": 31}, "D3(BJ)_dispersion's_part_of_PBE0's_value_kJ_per_mol": 11.8}, "barrier": {"path": "One step, in the reactant's spin, in which one molecule of the co-reactant binds to the centre, and passes a hydrogen to the leaving ligand's donor atom. No other mechanism was searched, and one may be faster. Any complex of the two reactants isn't calculated here. Where a Lewis acid meets a base such as NH3 or H2O, the barrier from their complex can be higher by 100 kJ/mol or more.", "search": "It's the lowest found in 24 tries with the learned potential OrbMol-v2, refined in PBE0-D3(BJ). Only the potential's own saddle, which lies close by, was followed downhill to both sides.", "check_against_measurements": "This kind of step is unchecked, as the check had no such case. A check on 9 measured activation energies (of β-hydride elimination from alkyls of B, Al and Ga, and of the decay of SiH4, Si2H6 and GeH4) missed its marks, as only 5 gave a saddle in PBE0. With ωB97M-V added for such saddles, 9 of the same cases give one, and ωB97M-V is off by a mean of 10 kJ/mol (6.3%), and most on Si2H6, whose saddle lies under its products. Its changes between like molecules are 83% off, and too few are clear for a verdict.", "from_the_separate_reactants_to_the_saddle_without_tunnelling": {"enthalpy_at_298_K_kJ_per_mol": {"ωB97M-V": 65.5, "PBE0-D3(BJ)": 59.7, "r²SCAN-D4": 50.1, "ωB97M(2)": 103.3, "CCSD(T)": 99.2}, "agreement": "The 5 values agree on its sign. They span 53 kJ/mol, or 81% of ωB97M-V's.", "its_parts_kJ_per_mol": {"ωB97M-V electronic energy": 73.7, "spin–orbit shift": 0.0, "PBE0-D3(BJ) zero-point energy": -3.8, "heating to 298 K": -4.3}, "PBE0-D3(BJ)_entropy_at_298_K_J_per_mol_K": -115, "ωB97M-V_Gibbs_energy_at_1_bar_kJ_per_mol": {"298 K": 100, "500 K": 125, "700 K": 150}, "D3(BJ)_dispersion's_part_of_PBE0's_value_kJ_per_mol": -7.1}, "saddle_in_PBE0-D3(BJ)": {"imaginary_wavenumber_cm⁻¹": 716, "breaking": [{"bond": "F–H", "length_Å": 1.296, "order": 0.27}, {"bond": "Ni–C", "length_Å": 3.097, "order": 0.0}], "forming": [{"bond": "C–H", "length_Å": 1.28, "order": 0.49}, {"bond": "Ni–F", "length_Å": 1.933, "order": 0.26}], "moving_hydrogen's_intrinsic_charge_e": 0.34, "centre's_intrinsic_charge_e": 1.24, "atoms_Å": "Ni 0.000 0.000 0.000; C 1.801 1.242 -0.191; C 1.952 0.396 0.926; C 1.897 -0.948 0.469; C 1.737 -0.924 -0.935; C 1.653 0.427 -1.345; H 1.777 2.321 -0.172; H 2.066 0.713 1.951; H 1.968 -1.832 1.084; H 1.613 -1.786 -1.572; H 1.503 0.776 -2.354; C -3.063 0.049 0.459; C -2.512 1.310 0.019; C -1.425 1.617 0.810; C -1.315 0.604 1.838; C -2.337 -0.302 1.658; H -4.082 -0.260 0.263; H -2.846 1.866 -0.845; H -0.815 2.505 0.733; H -0.599 0.603 2.646; H -2.511 -1.188 2.252; F -1.277 -1.136 -0.902; H -2.329 -0.660 -0.313"}}, "rates": {"method": "Transition-state theory for this one path, with no tunnelling or recrossing, for a free precursor molecule in 100 Pa of the co-reactant. It's capped where the step or its reverse would outrun the collisions of hard spheres 5 Å across. Where the two bind by over about 90 kJ/mol, most of the precursor can be held as their complex, and reacts more slowly than this. It's the forward rate alone, in the high-pressure limit, so a small molecule at a reactor's pressure can be far slower, and a surface far faster. The rates aren't checked against measurements, and an error of 10 kJ/mol changes one 8-fold at 300 °C. The methods share their entropies, whose error can be tenfold too, and isn't in the spread.", "200 °C": {"log10_of_the_rate_per_s": {"ωB97M-V": -3.4, "PBE0-D3(BJ)": -2.8, "r²SCAN-D4": -1.7, "ωB97M(2)": -7.6, "CCSD(T)": -7.1}, "spread_across_methods_in_powers_of_ten": 5.9, "in_ωB97M-V": {"set_by": "the saddle", "ΔH_kJ_per_mol": 65, "log10_of_the_prefactor_of_exp(−ΔH/RT)_per_s": 3.7}}, "300 °C": {"log10_of_the_rate_per_s": {"ωB97M-V": -2.1, "PBE0-D3(BJ)": -1.6, "r²SCAN-D4": -0.7, "ωB97M(2)": -5.6, "CCSD(T)": -5.2}, "spread_across_methods_in_powers_of_ten": 4.9, "in_ωB97M-V": {"set_by": "the saddle", "ΔH_kJ_per_mol": 65, "log10_of_the_prefactor_of_exp(−ΔH/RT)_per_s": 3.7}}, "400 °C": {"log10_of_the_rate_per_s": {"ωB97M-V": -1.2, "PBE0-D3(BJ)": -0.8, "r²SCAN-D4": 0.0, "ωB97M(2)": -4.2, "CCSD(T)": -3.9}, "spread_across_methods_in_powers_of_ten": 4.1, "in_ωB97M-V": {"set_by": "the saddle", "ΔH_kJ_per_mol": 65, "log10_of_the_prefactor_of_exp(−ΔH/RT)_per_s": 3.8}}}, "species": [{"species": "NiCp2", "name": "bis(cyclopentadienyl)nickel", "formula": "C10H10Ni", "spin": "triplet", "⟨S²⟩_in_ωB97M-V": 2.011, "spins_tried": ["singlet", "triplet"], "electronic_energies_of_other_low_spins_over_this_one_kJ_per_mol": {"broken-symmetry singlet (a mixture of spins, with ⟨S²⟩ = 1.01 in ωB97M-V)": {"ωB97M-V": 43.5, "PBE0-D3(BJ)": 39.6, "r²SCAN-D4": 33.7, "ωB97M(2)": 24.5}}, "starts_relaxed": {"by the learned potential": 38, "by DFT, until clearly higher": 2}, "in_PBE0-D3(BJ)": {"bonds_to_the_centre": [{"ligand": "Cp", "count": 2, "binds": "by 5 of its 5 possible donor atoms", "distances_Å": {"Ni–C": [2.182, 2.182, 2.182, 2.183, 2.183]}, "sum_of_those_bonds'_orders": 0.9, "ligand's_intrinsic_charge_e": -0.58}], "angles_degrees": {"Cp–Ni–Cp": [180]}, "centre's_charge_e": {"intrinsic": 1.17, "Bader": 0.85}, "centre's_intrinsic_spin_population": 1.32, "dipole_moment_D": 0.0, "highest_filled_level_eV": -5.26, "orbital_gap_eV": 4.28, "zero_point_energy_kJ_per_mol": 439.7, "entropy_at_298_K_J_per_mol_K": 398, "strongest_harmonic_infrared_bands_[cm⁻¹,km/mol]": [[368, 16], [796, 256], [814, 6], [1034, 64], [3259, 12]], "atoms_Å": "Ni 0.000 0.000 0.000; C 2.019 0.710 -0.426; C 2.089 -0.316 0.547; C 1.582 -1.504 -0.032; C 1.197 -1.213 -1.363; C 1.468 0.156 -1.607; H 2.317 1.738 -0.287; H 2.451 -0.207 1.558; H 1.488 -2.460 0.460; H 0.759 -1.907 -2.063; H 1.272 0.687 -2.525; C -2.145 -0.348 -0.209; C -1.876 1.020 -0.455; C -1.324 1.576 0.724; C -1.252 0.552 1.699; C -1.759 -0.638 1.122; H -2.555 -1.051 -0.918; H -2.046 1.543 -1.384; H -0.999 2.597 0.852; H -0.864 0.655 2.700; H -1.825 -1.599 1.606"}}, {"species": "HF", "name": "hydrogen fluoride", "formula": "HF", "smiles": "F", "spin": "singlet"}, {"species": "NiCpF", "name": "(cyclopentadienyl)fluoronickel", "formula": "C5H5FNi", "spin": "triplet", "⟨S²⟩_in_ωB97M-V": 2.008, "spins_tried": ["singlet", "triplet"], "electronic_energies_of_other_low_spins_over_this_one_kJ_per_mol": {"broken-symmetry singlet (a mixture of spins, with ⟨S²⟩ = 1.00 in ωB97M-V)": {"ωB97M-V": 51.8, "PBE0-D3(BJ)": 47.3, "r²SCAN-D4": 40.2, "ωB97M(2)": 36.7}}, "starts_relaxed": {"by the learned potential": 30, "by DFT, until clearly higher": 2}, "in_PBE0-D3(BJ)": {"bonds_to_the_centre": [{"ligand": "Cp", "count": 1, "binds": "by 5 of its 5 possible donor atoms", "distances_Å": {"Ni–C": [2.137, 2.137, 2.138, 2.138, 2.138]}, "sum_of_those_bonds'_orders": 1.03, "ligand's_intrinsic_charge_e": -0.54}, {"ligand": "F", "count": 1, "distances_Å": {"Ni–F": 1.748}, "bond_order": 0.52, "relaxed_force_constant_N_per_m": 363, "ligand's_intrinsic_charge_e": -0.7}], "angles_degrees": {"Cp–Ni–F": [180]}, "centre's_charge_e": {"intrinsic": 1.24, "Bader": 1.03}, "centre's_intrinsic_spin_population": 1.5, "dipole_moment_D": 3.54, "highest_filled_level_eV": -7.01, "orbital_gap_eV": 4.79, "zero_point_energy_kJ_per_mol": 225.2, "entropy_at_298_K_J_per_mol_K": 340, "strongest_harmonic_infrared_bands_[cm⁻¹,km/mol]": [[662, 111], [828, 141], [1034, 41], [1471, 2]], "atoms_Å": "Ni 0.000 0.000 0.000; C -0.889 -0.698 -1.814; C -1.554 0.478 -1.388; C -2.123 0.223 -0.115; C -1.809 -1.111 0.245; C -1.047 -1.681 -0.805; H -0.335 -0.816 -2.733; H -1.595 1.413 -1.925; H -2.672 0.930 0.487; H -2.079 -1.598 1.169; H -0.634 -2.677 -0.820; F 1.469 0.553 0.768"}}, {"species": "CpH", "name": "cyclopentadiene", "formula": "C5H6", "smiles": "C1=CCC=C1", "spin": "singlet"}], "notes_on_the_results": {"doubts": ["ωB97M-V's reaction energy is 25 kJ/mol below CCSD(T)'s 82 (both electronic), so the main value is unsure.", "ωB97M-V's barrier is 34 kJ/mol below CCSD(T)'s 107 (both electronic), so the main value is unsure.", "The barrier by ωB97M(2) lies 38 kJ/mol outside the range of ωB97M-V, PBE0-D3(BJ) and r²SCAN-D4. Either side may be wrong, as where one determinant describes a species badly.", "The DFT code warned of NiCpF in CCSD(T) (reference not lowest), so that method's value is less sure.", "The DFT code warned of the saddle in CCSD(T) (large singles), so that method's value is less sure."]}, "run_times": ["search over shapes, conformers and spins, with the learned potential OrbMol-v2, 4 runs (2 to 21 atoms): 10 to 141 s each on 4 vCPUs (AMD EPYC, Intel Xeon).", "PBE0-D3(BJ) relaxations and vibrations, in the DFT code (21 atoms): 1,001 s on 8 vCPUs (AMD EPYC).", "single points in four functionals, with PBE0's charges and bond orders, in the DFT code, 3 runs (21 to 23 atoms): 293 to 979 s each on 8 vCPUs (AMD EPYC).", "PBE0-D3(BJ) relaxations and vibrations, in the DFT code, 3 runs (2 to 12 atoms): 4 to 757 s each on 4 vCPUs (AMD EPYC).", "single points in four functionals, with PBE0's charges and bond orders, in the DFT code, 4 runs (2 to 12 atoms): 9 to 640 s each on 4 vCPUs (AMD EPYC).", "CCSD(T) in a triple-zeta basis, and MP2 in a quadruple-zeta one, in the DFT code (21 atoms): 143 s on one H100.", "CCSD(T) in a triple-zeta basis, and MP2 in a quadruple-zeta one, in the DFT code (2 atoms): 3 s on 4 vCPUs (AMD EPYC).", "CCSD(T) in a triple-zeta basis, and MP2 in a quadruple-zeta one, in the DFT code, 2 runs (12 atoms): 1,215 to 1,443 s each on 16 vCPUs (AMD EPYC).", "CCSD(T) in a triple-zeta basis, and MP2 in a quadruple-zeta one, in the DFT code (11 atoms): 24 s on 8 vCPUs (AMD EPYC).", "search for the saddle point, with the learned potential OrbMol-v2 (23 atoms): 455 s on 4 vCPUs (AMD EPYC).", "PBE0-D3(BJ) saddle search and vibrations, in the DFT code (23 atoms): 488 s on 8 vCPUs (AMD EPYC).", "CCSD(T) in a triple-zeta basis, and MP2 in a quadruple-zeta one, in the DFT code (23 atoms): 154 s on one H200."]}